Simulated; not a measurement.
{"formula": "ZrIBr2", "space_group": "Ama2", "property": "Bader charges", "method": {"name": "r²SCAN+rVV10, with Bader's analysis of the density", "program": "our DFT code", "known_error": "In our tests on over 100 crystals, our DFT code's and VASP's mean charges of an element differed by 0.01 e in the median, and by about 0.3 e at most, in perchlorates, where our DFT code's match a calculation with all the electrons."}, "notes": ["A Bader charge is not an oxidation state: in a salt it's usually smaller, and in an alloy it also counts how the atoms share the space.", "Our own script averages the atoms' charges, and gives any maximum of the density on a bond between two like atoms of a non-metal or metalloid to those atoms.", "The values leave out spin–orbit coupling.", "The remaining notes are on the crystal's structure and ground state.", "The ground state's two gaps alone don't show whether spin–orbit coupling has inverted the bands.", "r²SCAN+rVV10 can choose the wrong magnetic order, or give one to a crystal that really has none."], "caution": "The crystal's structure or ground state is in some doubt; see the notes after the results.", "structure": {"cell": {"a": 6.307, "b": 6.821, "c": 12.45}, "sites": [["Zr", "4a", 0, 0, 0], ["I", "4b", 0.25, 0.1854, 0.1665], ["Br", "4b", 0.25, 0.1621, 0.8464], ["Br", "4b", 0.25, 0.1796, 0.4911]], "relaxed_in": "r²SCAN+rVV10", "starting_structure": "a calculated one from the Open Quantum Materials Database"}, "values": {"mean_charges_e": {"Zr": 1.79, "I": -0.53, "Br": -0.63}, "mean_basin_volumes_Å3": {"Zr": 14.4, "I": 46.1, "Br": 36.6}}, "ground_state": {"method": "r²SCAN+rVV10", "program": "our DFT code", "energy_above_hull_meV_per_atom": 7, "magnetic_order": "antiferromagnetic"}, "notes_on_the_results": {"notes": ["The remaining notes are on the crystal's structure and ground state.", "In r²SCAN+rVV10, a gap as narrow as this crystal's is often half the real one, or less."]}, "run_times": {"this_property": ["Our DFT code, r²SCAN+rVV10 single point with Bader charges (16 atoms, 192 k-points, spin-polarised): 2.7 min on 16 vCPUs (Intel Xeon)."]}}